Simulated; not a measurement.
{"formula": "Mg3Rh4Al", "space_group": "P4/mmm", "property": "barrier to an atom's migration", "of": {"atom": "Rh", "mechanism": "interstitial", "path": "the easiest that leads in all three directions"}, "method": {"name": "r²SCAN in a supercell, on paths from nudged elastic bands in the learned potential PET-MAD", "program": "The DFT code, with UPET 0.3.1 and ASE 3.30 for the paths", "known_error": ""}, "notes": ["The barrier is the least energy, above the lowest form of one isolated interstitial, at which the hops that were found join into one network in three directions. The energy to make the interstitial, its binding to other defects, and zero-point motion are left out.", "The supercell has 72 atoms and repeats every 9.1 Å, with the crystal's lattice held. The interstitial is neutral, since the crystal is a metal.", "The potential's own figures, the hops' lengths and the size corrections come from structures that the learned potential PET-MAD relaxed and DFT didn't. The potential was trained on r²SCAN.", "Each energy has its own size correction, for the strain between the defect and its periodic copies, which the potential finds in a cell of 288 atoms.", "An element's sites are numbered in the order in which the structure lists them.", "The search follows a limited number of forms and hops, and can miss a lower path.", "Fixed settings of the search for hops, unless a run says otherwise: BFGS relaxes the defect's forms to 0.015 eV/Å or for 150 steps, whichever comes first. Each hop is first relaxed halfway along, in up to 5 of the roomiest ways past the atoms in between. Only hops that may bear on a barrier, and a few more, get a band, by one of those ways. Another way gets one only if its middle lies below that band's top, so a lower way can be missed. A band starts with 5 to 9 images between its ends, and has springs of 1 eV/Å² and the improved tangent. FIRE moves it to 0.3 eV/Å or for 25 steps, and then, with its top image climbing and looser limits for the others, to 0.04 eV/Å or for 80 steps. A band that passes a resting place is split there. A top image that hasn't settled is then moved on its own, by BFGS. A hop is given up if its ends relax to other places, if over 0.12 eV/Å is left on its top image, or if an atom jumps over 2.2 Å between images. In a larger cell BFGS relaxes each form and saddle to 0.01 eV/Å or for 110 steps, with a saddle kept from moving along its unstable mode, or along its band if none is found. It counts as lost there if its fastest atom's distance to one of its 4 nearest neighbours changes by over 0.3 Å. Any band still running 120 minutes into the search is stopped, and so is any relaxation at 180 minutes.", "Fixed settings of the denser bands in PET-MAD: up to 12 hops that still have no saddle, and may decide the easiest path or the barrier that was asked for, get such bands from two starts, and keep the lower. Those have 7 to 35 images between their ends, whatever number the run has set, and springs of 5 eV/Å². FIRE moves them whole for up to 250 steps, and only then do their top images climb, by BFGS. They are given up 220 minutes into the search, and in this potential the search's other two limits on time are 180 minutes longer than usual.", "Fixed settings of DFT's correction of a hop: it takes up to 10 quasi-Newton steps, which start from the potential's force constants and move no atom over 0.2 Å. They end once the next is predicted to change the energy by under 0.02 eV, or 0.06 after the last that is allowed, and that change is added. A saddle whose first forces reach 0.15 eV/Å (rms) is also tested by a step off it, if any step is left."], "caution": "Some of these results are doubtful; see the notes after them.", "structure": {"cell": {"a": 3.043, "c": 12.368}, "sites": [["Mg", "1a", 0, 0, 0], ["Mg", "2g", 0, 0, 0.253], ["Rh", "2h", 0.5, 0.5, 0.1272], ["Rh", "2h", 0.5, 0.5, 0.3849], ["Al", "1b", 0, 0, 0.5]], "relaxed_in": "r²SCAN", "starting_structure": "a calculated one from the Alexandria database"}, "values": {"barrier_in_all_three_directions_eV": 0.99, "hops_calculated_in_DFT": [{"between": "form C and form D", "atoms_move_by_Å": [2.59, 1.19, 1.12], "saddle_above_the_lowest_form_eV": 0.77}, {"between": "form D and form D", "atoms_move_by_Å": [2.86, 1.12, 1.11], "saddle_above_the_lowest_form_eV": 0.99}], "energy_above_the_lowest_form_eV": {"form C": 0.0, "form B": 0.06, "form A": 0.13}, "neighbours_of_the_atom_that_moves_farthest": {"at_the_limiting_saddle": "3 Al at 2.18 to 2.48 Å and 2 Rh at 2.29 Å", "nearest_other_atom_there": "Rh at 2.88 Å", "nearest_Al_there_had_they_not_moved": "1.48 to 2.33 Å"}, "size_correction_in_the_barrier_eV": 0.01, "by_the_learned_potential_alone": {"barrier_in_all_three_directions_eV": 0.74, "energies_along_the_limiting_hop_without_size_correction_eV": [0.46, 0.57, 0.7, 0.64, 0.57, 0.63, 0.74, 0.79, 0.78, 0.79, 0.74, 0.64, 0.58, 0.7, 0.55, 0.54, 0.46], "limiting_hop_bows_by_Å": 0.8}}, "ground_state": {"method": "r²SCAN", "program": "dft", "energy_above_hull_meV_per_atom": 8, "magnetic_order": "none"}, "notes_on_the_results": {"notes": ["As the potential relaxes it, without DFT, the interstitial can rest in several forms. Form A is at (0.00, 0.33, 0.08), with 3 Mg at 2.24 to 2.49 Å and 2 Rh at 2.29 Å. Form B, which is 0.10 eV lower, is at (0.32, 0.32, 0.00), with 3 Mg at 2.23 to 2.47 Å and 2 Rh at 2.29 Å. Form C, which is 0.07 eV lower, is a pair of Rh atoms 2.23 Å apart, in place of one on a site of Rh1. Form D, which is 0.22 eV higher, is a pair of Rh atoms 2.23 Å apart, in place of one on a site of Rh2.", "The potential's figures are counted from its own lowest form, which it puts 0.03 eV below the one that is lowest in r²SCAN.", "The path passes a resting place that DFT didn't calculate, and that the potential, on a structure that it alone relaxed, puts within 0.03 eV of the lowest form. If DFT had it lower than that form, the barrier would be higher by the difference. For 1 of the other forms, DFT's energy is that of a structure which the potential relaxed and DFT didn't, since DFT's forces on it were already small. The path also needs 2 other kinds of hop, with lower saddles, which this calculation left to the potential.", "In the potential, and before any correction for the cell's size, the limiting hop has a resting place on the way, 0.22 eV below the saddle.", "On the potential's interstitial and saddle, r²SCAN found forces of 0.08 eV/Å (rms). Relaxing them in r²SCAN moved atoms by up to 0.12 Å. That took 1 step for the interstitial and 1 step for the saddle.", "Of 40 candidate hops, the potential has a finished band for 23. The search dropped 11 of the 40 beforehand, for lying over about 5 eV halfway or for sliding to another resting place. With no correction for the cell's size, it has the limiting hop's top at 0.79 eV. The lowest hops that this calculation left to the potential are one from form A to form A, of 1.42 Å along ⟨110⟩, with its top at 0.08 eV; one from form A to form A, of 2.01 Å along a, at 0.08 eV; one from form A to form A, in which 2 atoms move together, by 1.72 and 1.66 Å, at 0.08 eV. Those with no finished band include one from form D to form D, in which 3 atoms move, by 2.15, 1.12 and 1.11 Å, whose roughly relaxed middle lies at 0.80 eV.", "The easiest path, which crosses the crystal along a, or along a like direction in a separate row, takes 0.09 eV, by a calculation that rests partly on structures which only the potential relaxed.", "In the supercell the potential has 0.10 eV for the saddle that limits its own easiest path, and on the same structures, with no atom moved, a second potential, PET-OMat, has 0.10 eV.", "The remaining notes are on the crystal's structure and ground state.", "The crystal lies 8 meV per atom above another structure of this formula, one built by analogy with a form of Sc₃Rh₄Al, in space group R-3m."]}, "run_times": {"this_property": ["The learned potential PET-MAD, relaxations and nudged elastic bands for an interstitial's hops, then single points of the smaller cell in PET-OMat (73 atoms, at least 23 paths, minima and saddles relaxed again with 289 atoms): 91 min on 16 vCPUs (AMD EPYC).", "The learned potential PET-MAD, finite-difference Hessian to precondition DFT's steps, 5 runs (73 atoms): 58 s to 1.7 min each on 4 vCPUs, summing to 6.9 min.", "r²SCAN single point, 9 runs (73 atoms, 64 k-points): 67 s to 3.3 min each on 16 vCPUs (AMD EPYC), summing to 18 min.", "Together these used 30 vCPU-hours."]}}